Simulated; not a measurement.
{"property": "adsorption energy", "adsorbate": "Ta(NMe2)5", "adsorbate_name": "pentakis(dimethylamido)tantalum", "adsorbate_formula": "C10H30N5Ta", "surface": "W(110), with half a layer of O in threefold hollows (2×1)", "series": ["Adsorption of compounds of Ta on W(110), with half a layer of O in threefold hollows (2×1), changing the ligands", "Adsorption of Ta(NMe2)5 on metals with adsorbed O, changing the metal, with its usual cover of O"], "definition": "The energy of the slab with one adsorbate, less those of the relaxed clean slab and the free adsorbate, so that a negative one means binding. It has no zero-point, thermal or spin–orbit term.", "method": "Plane-wave PAW DFT, with a dipole correction and Gaussian smearing of 0.2 eV, extrapolated to none. r²SCAN+rVV10 relaxed the slabs at a cutoff of 570 eV with a Γ-centred 3×3 mesh. rev-vdW-DF2 and vdW-DF2 each relaxed the lowest structure and its references again, with no search of its own (so a looser form may be lower in it) and with the slab scaled to its own lattice, at 510 eV (570 for vdW-DF2). The free adsorbate is in a box, at Γ with 0.01 eV of smearing, relaxed from a conformer that the learned potential OrbMol chose. The DFT code's cutoffs are the middle of a smooth edge, and its single points have its search for lower electronic states. The slab's runs have no spin.", "slab": "The slab was cut from the bulk crystal, with 4 atomic layers. The lowest 2 are held at the bulk's places. Its cell has 64 W and 8 O, and one adsorbate on one side, which is 0.88 per nm².", "search": "The learned potential PET-MAD with D3 and another learned potential proposed poses from 240 starts and 48 further moves. DFT took a few steps in 10 trials, and went on to relax 5. The search was for the whole molecule, and didn't look for its reactions, whose products may lie much lower. Starts were put in contact, so a barrier may lie between the gas and a structure here.", "known_errors": "This sort of face wasn't checked against measurements. On others r²SCAN+rVV10 mostly bound small adsorbates too strongly, with mean errors of 23% for atoms, radicals and CO on bare metals, 31% for other molecules there and 41% on bare conducting compounds. Against the RPA on its own structures, on Cu, Ru, Mo and TiN, r²SCAN+rVV10 bound molecules more strongly by 0.42 eV on average (44%, in 38 cases), and atoms and radicals by 0.45 eV (12%, in 17). rev-vdW-DF2 did so by 21% and 13%. In 70 random cases, two searches that were at least as thorough as this one differed by over 0.05 eV in five (by up to 1.2 eV, or about 50%), and in a sixth only one of them found a minimum with the molecule whole. So a lower structure is missed in a few per cent or more. In 25 cases, 1.3 to 2 times the area moved the energy by 0.02 eV on average (1%), and 0.19 at most. On ten metallic faces two more held layers moved CO's and O's energies by 0.06 eV on average (2%), and by 0.13 at most.", "adsorption_energy_eV": {"r²SCAN+rVV10": -1.38, "rev-vdW-DF2": -1.12, "vdW-DF2": -0.98}, "agreement": "The 3 functionals agree on the sign. They span 0.40 eV, or 29% of r²SCAN+rVV10's value.", "log10_of_the_desorption_rate_per_s": {"about": "Only an estimate, which takes the binding energy for the barrier. Its prefactor of 1e16 per second is assumed, and could be off by two or three powers of ten. Each 0.1 eV of error in the energy is about another, and r²SCAN+rVV10 mostly binds too strongly, so the true rate is probably higher, and may lie outside the range. A reaction may come first.", "150 °C": {"r²SCAN+rVV10": 0, "range_over_the_functionals": [0, 4]}, "300 °C": {"r²SCAN+rVV10": 4, "range_over_the_functionals": [4, 7]}}, "in_r²SCAN+rVV10": {"geometry": {"about": "A bond here is a distance within 0.4 Å of the sum of two covalent radii, or 0.3 Å with H.", "binding": "1 of its H is bonded to 1 W of the surface.", "bonds_to_the_surface": {"adsorbate H (which had bonds to 1 C) to surface W (which had 1 O among its neighbours)": {"ang": [2.21], "bond_index_ICOBI": [0.08]}}, "height_of_its_lowest_C_over_the_outermost_O_ang": 1.97, "its_most_changed_bonds_free_and_adsorbed_ang": {"C–H": [[1.1, 1.157], [1.1, 1.112], [1.088, 1.084], [1.102, 1.099]], "Ta–N": [[1.985, 2.037], [2.027, 1.977], [2.042, 2.086], [2.026, 2.036]], "C–N": [[1.445, 1.415], [1.444, 1.457], [1.453, 1.445], [1.444, 1.451]]}, "largest_move_in_the_slab_but_for_H_ang": {"O": 0.06}, "shortest_distance_to_its_periodic_images_ang": 3.56}, "parts_of_the_energy_eV": {"straining_the_slab": 0.05, "straining_the_adsorbate": 0.23, "between_its_periodic_images_without_the_slab": -0.05, "joining_the_two_in_those_shapes": -1.61}, "rVV10's_term_within_the_whole_eV": -1.06, "bader_charges_e": {"net_on_the_adsorbate's_atoms": 0.15, "at_its_closest_bonds_before_and_after": {"adsorbate H (which had bonds to 1 C)": [-0.03, -0.1], "surface W (which had 1 O among its neighbours)": [0.38, 0.41]}}, "dipole_of_the_free_adsorbate_debye": 0.68, "work_function_clean_and_covered_eV": [5.13, 3.8], "d_band_centre_of_the_clean_site_from_the_fermi_level_eV": {"W": -0.18}, "other_relaxed_structures": [{"binding": "Its H is near enough to the surface's W for a long or partial bond.", "closest_bonds": ["adsorbate H (which had bonds to 1 C) to surface W (which had 1 O among its neighbours), 2.33 Å"], "energy_from_the_same_zero_eV": -1.36}, {"binding": "1 of its N is bonded to 1 W of the surface; its Ta is bonded to 1 O of the surface.", "closest_bonds": ["adsorbate N (which had bonds to 2 C and 1 Ta) to surface W (which had 1 O among its neighbours), 2.30 Å", "adsorbate Ta (which had bonds to 5 N) to surface O (which had bonds to 3 W), 2.39 Å"], "energy_from_the_same_zero_eV": -1.06}], "structure": {"about": "In Å, from the slab's nearest atom, with z along the outward normal.", "cell_ang": [[10.951, 0.0, 0.0], [-3.65, 10.325, 0.0], [0.0, 0.0, 32.0]], "adsorbate": ["Ta 0.87 2.02 4.79", "C -1.67 3.46 3.53", "N -0.66 3.35 4.55", "C -0.68 4.53 5.40", "H -1.53 4.38 2.93", "H -1.63 2.61 2.85", "H -2.68 3.51 3.96", "H 0.13 4.51 6.13", "H -1.64 4.60 5.94", "H -0.58 5.45 4.81", "C 3.57 3.55 4.75", "N 2.18 3.51 4.30", "C 1.92 4.71 3.54", "H 4.27 3.63 3.91", "H 3.82 2.65 5.32", "H 3.73 4.43 5.39", "H 0.88 4.77 3.23", "H 2.55 4.75 2.63", "H 2.18 5.61 4.12", "C -0.17 -0.45 3.13", "N -0.46 0.59 4.05", "C -1.87 0.53 4.40", "H 0.89 -0.58 2.95", "H -0.65 -0.22 2.10", "H -0.64 -1.40 3.40", "H -2.51 0.60 3.51", "H -2.14 1.34 5.07", "H -2.10 -0.42 4.88", "C 3.49 0.72 3.55", "N 2.39 0.70 4.48", "C 2.35 -0.59 5.16", "H 3.50 1.64 2.97", "H 3.44 -0.12 2.85", "H 4.46 0.64 4.07", "H 3.27 -0.75 5.74", "H 1.50 -0.65 5.83", "H 2.28 -1.42 4.44", "C -0.39 1.97 7.56", "N 0.82 1.88 6.76", "C 1.99 1.71 7.60", "H -1.26 2.15 6.93", "H -0.55 1.04 8.12", "H -0.32 2.79 8.28", "H 2.13 2.58 8.26", "H 1.88 0.82 8.25", "H 2.89 1.58 7.00"], "nearest_atoms_of_the_slab": ["W 0.00 0.00 0.00", "O 1.50 0.88 1.15", "O 0.54 3.40 1.14", "O 2.36 -1.75 1.16", "O -0.37 6.00 1.16", "O -4.03 0.84 1.16", "W -2.62 -0.09 0.01", "W 2.87 -0.09 0.00", "W 3.67 5.18 -0.04", "W -0.90 2.59 -0.06", "O -3.10 -1.74 1.16", "W 1.04 5.07 0.01", "W -1.81 5.18 -0.04", "O 5.11 6.00 1.16", "O 6.01 3.42 1.16", "W 4.58 2.60 -0.05", "W -1.70 -2.68 0.01", "W -3.52 2.49 0.01", "W 1.96 2.49 -0.01", "W 5.49 0.02 -0.04", "W 0.93 -2.57 -0.04", "W 3.78 -2.67 0.01"]}}, "as_the_other_functionals_relaxed_it": {"rev-vdW-DF2": {"lattice_longer_by_percent": 0.3, "binding": "Its H is near enough to the surface's W for a long or partial bond.", "distance_from_its_H_to_W_ang": 2.23}, "vdW-DF2": {"lattice_longer_by_percent": 2.7, "binding": "No atom of it is within bonding distance of the surface, and it has no ordinary hydrogen bond.", "distance_from_its_H_to_W_ang": 2.81}}, "orbital_levels_from_the_vacuum_eV": {"about": "An empty level within 1.2 eV of the vacuum is left out.", "r²SCAN+rVV10": {"free_adsorbate": {"highest_filled": -4.47}}}, "runs_below": "They are those on the slab with its adsorbate, and any that ran out of memory. The references' had like inputs, and are left out with their warnings. The first steps were stopped after six on purpose, which the DFT code can call a failure.", "run_times": ["run in the DFT code that needed more memory, 11 runs: 96 to 390 s each on 8 vCPUs (AMD EPYC, Intel Xeon).", "relaxations with a learned potential, and not DFT (118 atoms): 57 s on one shared H100.", "search for poses with the learned potential PET-MAD-S 1.6.0 and D3 (118 atoms): 2,094 s on 16 vCPUs (AMD EPYC).", "r²SCAN+rVV10 first steps from several poses in the DFT code, 3 runs (118 atoms): 838 to 1,986 s each on 16 vCPUs (AMD EPYC).", "r²SCAN+rVV10 relaxation, 5 runs (118 atoms): 469 to 2,282 s each on 16 vCPUs (AMD EPYC, Intel Xeon).", "r²SCAN+rVV10 single point, 5 runs (118 atoms): 214 to 802 s each on 16 vCPUs (AMD EPYC, Intel Xeon).", "rev-vdW-DF2 relaxation (118 atoms): 2,162 s on 8 vCPUs (Intel Xeon).", "rev-vdW-DF2 single point (118 atoms): 380 s on 16 vCPUs (Intel Xeon).", "vdW-DF2 relaxation (118 atoms): 794 s on 16 vCPUs (AMD EPYC).", "vdW-DF2 single point (118 atoms): 212 s on 16 vCPUs (AMD EPYC)."]}